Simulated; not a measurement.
{"formula": "LaCrRuP2", "space_group": "I-4m2", "property": "plasma frequency and Fermi velocity", "method": {"name": "r²SCAN", "program": "The DFT code and BoltzTraP2 26.3.1", "known_error": "In our tests on 28 metals, its plasma frequencies missed the measured ones by 13% in the median and were mostly too high, most of all in the magnets Fe and FeSn, at 1.7 and 2.6 times the measured."}, "notes": ["BoltzTraP2 interpolated the bands from 126 irreducible k-points. The sums over the Fermi surface are at 300 K, without spin–orbit coupling. The plasma frequency is Drude's, unscreened. All electrons are taken to have one mean free path λ, which isn't calculated. Correlations that make electrons heavier are left out.", "These are the figures of the magnetic order that is given, and can change much with that order.", "The remaining notes are on the crystal's structure and ground state.", "r²SCAN puts the magnetic metals Cr, Fe and Co too low in energy beside many of their compounds, so one that has been made can seem unstable, most of all where that element is among its competing phases.", "r²SCAN can give a metal moments that are too large, or that the real one lacks, and can choose the wrong order."], "structure": {"cell": {"a": 3.955, "c": 11.35}, "sites": [["La", "2a", 0, 0, 0], ["Cr", "2c", 0, 0.5, 0.25], ["Ru", "2d", 0, 0.5, 0.75], ["P", "4e", 0, 0, 0.3609]], "relaxed_in": "r²SCAN", "starting_structure": "a calculated one from the Alexandria database"}, "values": {"plasma_frequency_eV": 2.83, "rms_fermi_velocity_1e5_m_per_s": 4.0, "resistivity_times_mean_free_path_1e-16_ohm_m2": 27.1, "lowest_plasma_frequency_eV": 2.03, "highest_plasma_frequency_eV": 3.16, "resistivity_times_mean_free_path_along_best_axis_1e-16_ohm_m2": 21.8, "resistivity_times_mean_free_path_along_worst_axis_1e-16_ohm_m2": 51.8}, "ground_state": {"method": "r²SCAN", "program": "dft", "energy_above_hull_meV_per_atom": 57, "magnetic_order": "antiferromagnetic"}, "notes_on_the_results": {"notes": ["The plasma frequency is 3.16 eV in the ab plane and 2.03 along c, with a root mean square of 2.83. On their own k-mesh, these sums have 0.34 states per eV and atom at the Fermi level.", "The resistivity times λ is 21.8 × 10⁻¹⁶ Ω m² in the ab plane and 51.8 along c, with a harmonic mean of 27.1."]}, "run_times": {"this_property": ["r²SCAN single point with band energies, 3 runs (10 atoms, 486 k-points, spin-polarised): from 17 s (bands at 56 k-points) to 54 s (bands at 320 k-points) on 16 vCPUs (AMD EPYC), summing to 88 s.", "BoltzTraP2, band interpolation and Boltzmann transport, 2 runs (10 atoms, 12 bands): 6 s (56 irreducible k-points) and 7 s (126 irreducible k-points) on 4 vCPUs (AMD EPYC).", "Together these used 24 vCPU-minutes."]}}